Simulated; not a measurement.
{"material": "amorphous SiO₂/largely crystalline HfO₂ with an oxide layer of 50% Ga and 50% Yb", "family": "dipole layers between amorphous silica and largely crystalline hafnia", "design": {"dopant": "Ga", "codopant": "Yb", "share": 50}, "added_cations_1e14_per_cm2": {"Ga": 3.63, "Yb": 3.63}, "method": "Learned potentials made this structure. NEP89 quenched the two films, and PET-MAD relaxed them, and then, with every mass set to 25 u, melted the middle of the stack at 5000 K, held it at 3200 K for 4.5 ps, cooled it to 1400 K in 9 ps and then to 100 K, and relaxed it. r²SCAN in VASP at 420 eV (PAW, Γ point, dipole correction) then relaxed it for up to 12 steps, towards 0.12 eV/Å. Atoms tagged 0 stayed where the potentials put them, and those tagged 2 moved as one body. A threshold shift is the vacuum step of a blank, which is the same stack with a layer of HfO₂, less this stack's. The learned potential is poor for open 4f shells, so it melted Lu in place of Yb, and only the DFT relaxation tells the two apart. There Yb is trivalent, with its 4f electrons held in the core, so their levels are left out of the gap. Our DFT code has no PAW file of Eu, Gd or Yb with 4f in the core, so VASP calculated these cells. The undoped ones are our DFT code's.", "check_against_measurements": "This method missed its check: for six elements, differences between mean shifts were 0.32 V off, where 0.25 was allowed and predicting no change gives 0.44. That supports a large change's direction, and not its size. The other quantities are unchecked. No measured shift was compared for Ga. No measured shift was compared for Yb.", "limits": "There is no silicon channel, gate metal or fixed charge, and the layer was put at the interface by hand. The potentials have no explicit long-range electrostatics. PET-MAD's energies favour large dipoles more than r²SCAN's do, so it probably exaggerates differences between layers. The slab's free faces can set its gap. The melt's height is fixed by an assumed volume for each oxide, which the added thickness mostly repeats.", "note": "This is one small glass. Its step scatters from glass to glass by 0.6 to 1.2 V, depending on the layer, so only the mean of many is a prediction. A state's shares are of its weight inside VASP's PAW spheres, and another division would give other shares.", "zero_of_the_shifts": "The blank only adds HfO₂ to HfO₂, which should shift nothing, yet its vacuum step lies 0.26 ± 0.05 V from that of the stack with no layer, for an unknown cause. So the zero of these shifts is unsure by about that much, and those from the blank were mostly more negative than the measured ones.", "threshold_shift_of_all_cells_V": {"mean": 0.029, "standard_error": 0.077, "cells": 128, "mean_from_the_stack_with_no_layer": 0.294}, "r2SCAN": {"vacuum_step_hafnia_less_silica_eV": -0.932, "slab_gap_eV": 4.186, "highest_filled_state_shares": {"O": 0.92, "Si": 0.0, "Hf": 0.04, "Yb": 0.03, "Ga": 0.01}, "lowest_empty_state_shares": {"O": 0.34, "Si": 0.02, "Hf": 0.33, "Yb": 0.06, "Ga": 0.26}, "threshold_shift_V": 0.478, "largest_force_left_eV_per_angstrom": 0.498, "dopants": {"Ga": {"effective_coordination_number": 3.88, "oxygen_bond_angstrom": 1.864, "share_of_its_oxygens_on_Si": 0.33, "share_of_its_oxygens_on_Hf": 0.6}, "Yb": {"effective_coordination_number": 5.38, "oxygen_bond_angstrom": 2.225, "share_of_its_oxygens_on_Si": 0.55, "share_of_its_oxygens_on_Hf": 0.5}}, "Si_O_Si_bridges": 43, "oxygens_on_one_Si": 11, "O_O_bonds": 0}, "structure_from_the_learned_potentials": {"cell_angstrom": [10.5, 10.5, 29.0], "elements": "O O Si Si Si O O O Si O O Si O O Si O Si O Si Si O O O O O Si O Si O O O O Si O Si Si O O Si O O O O Si O O O O O O Si O O Si O O O O O O Si O Si O Si Si O O O Si Si O O O O O O O Hf O O Hf O Hf O Hf Hf O Hf O Hf Hf O O Hf O O O Hf O O O O O O Hf O O Hf O O Hf O O Hf O Hf O Hf O Hf Hf Hf O Hf O Hf O O O Hf O O O O O O O O O Hf O O Hf O O Yb O O O O O Yb Yb Ga O O O O Yb Ga Ga O Ga", "tags": "11100011100110011011101000011110000000100010011110101111001111101011100022111121112122111221121122212221122111211111211112212211121212112211111211111111111111111111", "positions_angstrom": [[6.008, 0.542, 10.902], [9.35, 0.624, 10.869], [0.678, 6.212, 10.93], [5.177, 0.056, 6.864], [10.236, 8.836, 7.25], [8.065, 0.122, 8.563], [2.727, 5.768, 14.387], [1.101, 0.187, 10.478], [3.116, 4.292, 13.887], [1.141, 4.42, 7.643], [4.697, 5.555, 5.683], [1.338, 3.335, 11.456], [4.873, 2.182, 12.485], [2.021, 5.082, 5.279], [1.091, 3.98, 6.077], [1.737, 6.819, 11.94], [5.549, 0.682, 12.467], [6.965, 6.523, 6.827], [9.019, 10.001, 9.712], [4.742, 4.059, 9.313], [1.19, 6.401, 9.404], [5.476, 10.496, 8.427], [7.987, 6.686, 9.229], [4.266, 1.364, 6.465], [8.49, 2.088, 6.834], [3.159, 6.142, 5.809], [2.283, 10.496, 5.493], [5.036, 0.896, 9.663], [0.406, 4.595, 11.09], [1.959, 2.585, 10.172], [5.462, 7.634, 13.461], [9.384, 10.019, 6.454], [2.674, 8.983, 6.007], [4.204, 9.258, 6.584], [2.622, 1.268, 6.477], [8.585, 3.684, 6.49], [8.774, 4.814, 7.671], [2.877, 6.382, 7.396], [2.161, 1.047, 9.665], [6.706, 0.15, 6.258], [2.934, 7.616, 5.125], [1.292, 8.655, 6.839], [9.721, 0.354, 13.233], [8.154, 0.487, 6.985], [1.854, 2.555, 5.899], [8.179, 8.905, 10.561], [3.237, 4.656, 9.265], [6.994, 0.651, 13.222], [5.263, 4.372, 10.834], [9.471, 7.399, 7.057], [5.484, 3.686, 12.28], [7.084, 4.106, 5.9], [7.3, 6.758, 11.814], [0.336, 0.54, 11.932], [4.942, 2.451, 9.204], [4.364, 10.224, 13.02], [10.009, 3.853, 5.644], [5.543, 4.683, 8.047], [1.626, 10.429, 12.807], [9.78, 6.947, 11.146], [8.294, 7.307, 10.676], [8.009, 8.282, 13.942], [2.876, 9.98, 13.709], [2.164, 1.002, 8.037], [6.955, 7.15, 13.346], [2.068, 5.464, 8.46], [0.331, 2.245, 12.157], [3.574, 0.468, 10.163], [4.755, 4.446, 13.566], [8.352, 6.4, 7.689], [6.032, 5.204, 6.573], [10.206, 9.215, 8.83], [9.402, 3.316, 22.23], [1.897, 10.177, 21.611], [9.579, 1.546, 20.134], [5.381, 3.96, 19.003], [5.243, 2.494, 16.292], [2.67, 8.414, 14.174], [3.339, 8.577, 22.06], [4.702, 8.59, 16.497], [6.651, 0.828, 18.744], [1.214, 6.814, 19.545], [9.981, 8.661, 23.875], [5.989, 3.791, 20.982], [1.927, 1.582, 23.536], [3.108, 1.541, 21.873], [8.467, 10.076, 14.563], [2.999, 3.228, 18.15], [4.699, 2.088, 18.354], [4.156, 3.359, 22.026], [8.714, 1.398, 22.026], [0.573, 10.474, 19.942], [10.039, 6.756, 17.991], [6.838, 4.733, 22.771], [5.964, 10.481, 20.888], [2.414, 6.863, 17.84], [9.793, 7.011, 21.989], [7.24, 7.724, 23.801], [5.964, 6.597, 22.85], [0.197, 1.435, 16.285], [9.908, 10.152, 21.735], [1.532, 3.533, 21.737], [2.008, 8.629, 23.69], [6.867, 1.949, 21.297], [7.688, 6.576, 18.901], [0.654, 6.903, 23.45], [1.751, 6.793, 21.751], [7.251, 0.35, 15.904], [6.103, 7.361, 19.903], [2.604, 5.129, 19.891], [1.92, 5.008, 23.759], [9.756, 3.108, 16.267], [8.428, 2.831, 17.741], [4.182, 0.342, 17.524], [8.853, 8.293, 18.686], [1.655, 9.826, 18.092], [8.747, 5.221, 21.991], [10.416, 5.159, 20.101], [1.379, 3.531, 19.53], [0.27, 3.95, 17.895], [3.937, 5.214, 17.978], [3.051, 5.154, 22.051], [0.539, 3.365, 23.431], [4.549, 1.429, 20.242], [8.41, 8.52, 22.396], [9.923, 1.4, 23.718], [6.134, 9.887, 17.179], [7.861, 4.341, 20.273], [9.551, 10.311, 18.303], [7.407, 10.314, 22.394], [3.477, 8.729, 18.175], [9.944, 5.191, 23.771], [0.002, 6.46, 14.492], [5.424, 8.369, 21.613], [5.101, 5.733, 21.034], [5.293, 9.222, 19.19], [3.969, 6.744, 23.111], [4.335, 0.001, 22.298], [2.732, 3.208, 14.995], [7.46, 6.825, 21.458], [8.92, 4.961, 18.596], [1.825, 1.618, 20.071], [7.666, 9.0, 20.195], [0.715, 10.25, 23.324], [4.798, 6.864, 18.545], [2.883, 8.248, 20.087], [4.341, 7.09, 15.046], [2.892, 0.322, 15.095], [8.587, 2.865, 14.671], [2.479, 3.856, 12.463], [7.595, 8.496, 17.137], [7.017, 3.663, 12.719], [6.682, 4.111, 15.243], [8.518, 2.17, 12.646], [8.424, 1.296, 18.684], [8.503, 4.949, 16.527], [7.26, 6.0, 14.464], [9.906, 9.164, 15.719], [0.105, 8.47, 19.851], [8.978, 6.942, 15.675], [0.395, 10.233, 16.807], [1.48, 7.015, 13.712], [4.879, 5.312, 16.254], [3.699, 1.809, 15.611]]}, "structure_after_r2SCAN": {"cell_angstrom": [10.5, 10.5, 29.0], "elements": "O O Si Si Si O O O Si O O Si O O Si O Si O Si Si O O O O O Si O Si O O O O Si O Si Si O O Si O O O O Si O O O O O O Si O O Si O O O O O O Si O Si O Si Si O O O Si Si O O O O O O O Hf O O Hf O Hf O Hf Hf O Hf O Hf Hf O O Hf O O O Hf O O O O O O Hf O O Hf O O Hf O O Hf O Hf O Hf O Hf Hf Hf O Hf O Hf O O O Hf O O O O O O O O O Hf O O Hf O O Yb O O O O O Yb Yb Ga O O O O Yb Ga Ga O Ga", "tags": "11100011100110011011101000011110000000100010011110101111001111101011100022111121112122111221121122212221122111211111211112212211121212112211111211111111111111111111", "positions_angstrom": [[5.968, 0.394, 10.953], [9.37, 0.669, 10.851], [0.746, 6.221, 10.94], [5.177, 0.056, 6.864], [10.236, 8.836, 7.25], [8.065, 0.122, 8.563], [2.876, 5.679, 14.436], [1.106, 0.185, 10.458], [3.274, 4.204, 13.905], [1.141, 4.42, 7.643], [4.697, 5.555, 5.683], [1.414, 3.337, 11.477], [4.987, 2.239, 12.348], [2.021, 5.082, 5.279], [1.091, 3.98, 6.077], [1.86, 6.806, 11.907], [5.618, 0.729, 12.522], [6.965, 6.523, 6.827], [9.038, 10.026, 9.714], [4.757, 4.056, 9.317], [1.197, 6.404, 9.396], [5.476, 10.496, 8.427], [8.039, 6.69, 9.238], [4.266, 1.364, 6.465], [8.49, 2.088, 6.834], [3.159, 6.142, 5.809], [2.283, 10.496, 5.493], [5.049, 0.857, 9.702], [0.489, 4.604, 11.119], [2.01, 2.579, 10.185], [5.61, 7.81, 13.41], [9.384, 10.019, 6.454], [2.674, 8.983, 6.007], [4.204, 9.258, 6.584], [2.622, 1.268, 6.477], [8.585, 3.684, 6.49], [8.774, 4.814, 7.671], [2.877, 6.382, 7.396], [2.181, 1.046, 9.66], [6.706, 0.15, 6.258], [2.934, 7.616, 5.125], [1.292, 8.655, 6.839], [9.806, 0.342, 13.205], [8.154, 0.487, 6.985], [1.854, 2.555, 5.899], [8.234, 8.917, 10.572], [3.241, 4.638, 9.252], [7.059, 0.729, 13.252], [5.323, 4.457, 10.799], [9.471, 7.399, 7.057], [5.598, 3.74, 12.216], [7.084, 4.106, 5.9], [7.394, 6.769, 11.822], [0.393, 0.544, 11.92], [4.999, 2.438, 9.282], [4.398, 10.446, 13.31], [10.009, 3.853, 5.644], [5.543, 4.683, 8.047], [1.696, 10.384, 12.771], [9.858, 6.974, 11.158], [8.37, 7.321, 10.674], [8.209, 8.349, 13.915], [2.878, 9.955, 13.751], [2.164, 1.002, 8.037], [7.093, 7.27, 13.329], [2.068, 5.464, 8.46], [0.414, 2.236, 12.17], [3.574, 0.44, 10.165], [4.884, 4.465, 13.522], [8.352, 6.4, 7.689], [6.032, 5.204, 6.573], [10.206, 9.215, 8.83], [9.732, 3.38, 22.019], [2.226, 10.24, 21.4], [9.898, 1.63, 19.941], [5.721, 4.024, 18.852], [5.51, 2.583, 16.129], [2.797, 8.365, 14.15], [3.668, 8.641, 21.849], [4.978, 8.632, 16.34], [6.932, 0.892, 18.572], [1.49, 6.849, 19.377], [10.31, 8.724, 23.664], [6.332, 3.859, 20.843], [2.257, 1.646, 23.325], [3.438, 1.604, 21.662], [8.786, 10.061, 14.678], [3.35, 3.261, 18.044], [5.135, 2.193, 18.19], [4.486, 3.422, 21.815], [9.043, 1.461, 21.814], [0.872, 10.541, 19.716], [10.36, 6.792, 17.832], [7.167, 4.796, 22.56], [6.284, 10.546, 20.696], [2.724, 6.913, 17.673], [10.123, 7.074, 21.778], [7.569, 7.787, 23.59], [6.294, 6.66, 22.638], [0.303, 1.464, 16.133], [10.237, 10.215, 21.524], [1.861, 3.596, 21.526], [2.338, 8.692, 23.479], [7.177, 2.012, 21.114], [8.021, 6.662, 18.699], [0.983, 6.967, 23.239], [2.08, 6.856, 21.54], [7.56, 0.483, 15.892], [6.452, 7.433, 19.708], [2.891, 5.192, 19.703], [2.249, 5.071, 23.548], [9.986, 3.188, 16.107], [8.693, 2.917, 17.614], [4.483, 0.506, 17.186], [9.231, 8.38, 18.477], [2.002, 9.881, 17.925], [9.076, 5.284, 21.78], [10.709, 5.213, 19.943], [1.69, 3.56, 19.342], [0.562, 3.976, 17.736], [4.238, 5.254, 17.889], [3.38, 5.217, 21.84], [0.868, 3.429, 23.22], [4.844, 1.459, 20.026], [8.739, 8.584, 22.185], [10.252, 1.464, 23.507], [6.426, 9.898, 17.044], [8.164, 4.423, 20.099], [9.843, 10.34, 18.199], [7.736, 10.377, 22.183], [3.764, 8.704, 18.018], [10.273, 5.254, 23.56], [0.137, 6.308, 14.395], [5.753, 8.432, 21.402], [5.432, 5.789, 20.85], [5.592, 9.296, 18.962], [4.298, 6.807, 22.9], [4.664, 0.065, 22.087], [2.985, 3.028, 14.947], [7.788, 6.898, 21.262], [9.218, 5.009, 18.436], [2.116, 1.669, 19.885], [7.969, 9.052, 19.959], [1.044, 10.314, 23.113], [5.116, 6.914, 18.396], [3.214, 8.289, 19.913], [4.536, 7.071, 14.958], [2.658, 0.243, 15.202], [8.749, 2.952, 14.576], [2.552, 3.83, 12.499], [7.949, 8.578, 16.891], [7.13, 3.706, 12.66], [6.864, 4.133, 15.127], [8.578, 2.161, 12.629], [8.743, 1.325, 18.454], [8.749, 4.99, 16.402], [7.332, 6.11, 14.454], [10.328, 9.178, 15.609], [0.442, 8.517, 19.669], [9.162, 6.948, 15.572], [1.059, 10.344, 16.375], [1.644, 6.902, 13.695], [5.107, 5.339, 16.158], [3.909, 1.642, 15.704]]}, "run_times": ["melt and quench of 2 cells with the learned potential PET-MAD, 64 runs (164 atoms): 2,583 to 5,877 s each on 4 vCPUs (AMD EPYC, Intel Xeon).", "r²SCAN relaxation in VASP, 128 runs (164 atoms): 961 to 6,635 s each on 16 vCPUs (AMD EPYC, Intel Xeon).", "HSE06 single point in VASP, 4 runs (164 atoms): 1,147 to 1,885 s each on 16 vCPUs (AMD EPYC, Intel Xeon)."]}